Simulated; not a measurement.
{"film": "amorphous In–Zn oxide (In:Zn = 1:1)", "defect": "one added H", "method": "Plane-wave PAW DFT in VASP 6.6.1, with the potentials In_d, Ga_d_GW, Zn, O and H, at 450 eV, in a periodic amorphous cell of about 72 metal atoms, made self-consistent at the one k-point (¼, ¼, ¼). Each run begins with a rough one in PBEsol, which in a charged cell gives a BRMIX warning, as it starts from neutral atoms. Every run is a single point at a structure that r²SCAN relaxed in our DFT code, in a cell that a learned potential had quenched. A defect's structure is a minimum from a search about one site. It needn't be the lowest there, nor its charge the stable one. The cell has one defect for about 100 O, and a uniform background cancels any charge. Its O are matched to the perfect film's by the least movement, which also names any vacant site, and a distance from the defect is from the nearest of that site and its H. r²SCAN and LAK are meta-GGAs, and HSE06 is a screened hybrid. A quadrupole coupling, as NMR sees it, is C_Q = eQV_zz/h, where V_zz is the largest principal value in size of the electric field gradient at the nucleus, with the atoms at rest and no spin. η is that tensor's asymmetry, from 0 to 1, and near 1 the sign of C_Q means little. Q is 2.85783 for ²H, −25.58 for ¹⁷O, 772 for ¹¹⁵In, 107 for ⁷¹Ga and 122 for ⁶⁷Zn, in mb (Pyykkö, Mol. Phys. 116, 1328, 2018), the last good to 8%. The cores are frozen, so their polarisation is left out. The atoms described are any H, any hydroxyl's O, the nearest metal to any H on metal and, where electrons are trapped, the nearby metal or pair of metals whose spheres gain most s electrons in r²SCAN. Beside an H, those must also match the metals that hold the electrons in our DFT code. If that leaves no O or no metal, the most changed one is added, which is that within 4 Å whose 1s level the defect moves most, up or down. In, Ga and Zn count as bonded to O within 2.65, 2.35 and 2.5 Å, and to H within 2.45, 2.2 and 2.25, and H to O within 1.3.", "film's_making": "The film is modelled by 7 cubic, periodic and stoichiometric cells of 162 atoms, with no surface and no hydrogen of their own. A learned potential cooled each from a melt, at 10 K/ps from 1,900 to 700 K, at no pressure. 5 more of this film's cells were dropped for beginning to crystallise. r²SCAN relaxed the cells to zero pressure, though a cube keeps a shear stress of about 1 GPa, and aged them: it put a vacancy (neutral, and +2) or a proton at each O, or a hydride beside each metal atom, relaxed, undid that and relaxed again, and kept any form that was over 0.04 eV lower with no O–O or metal–metal bond. A wider search can still find lower ones. A sputtered or ALD film isn't made so, and its structure may differ.", "known_errors": "Against PySCF's r²SCAN with all electrons in 11 small molecules, the gradients at In, Ga and Zn were on average 10 to 12% too small with the usual potentials, and 2 to 4% with semicore ones, which free the next s and p shells. With either they were about 4% too small at O, and 3% too large at H. In four cells of amorphous InGaZnO₄, semicore potentials raised In's by 10%, Ga's by 9% and Zn's by 4%. No value here is corrected for that. In five defects' cells with the usual potentials, a cutoff of 600 eV or four k-points moved an element's in r²SCAN by under 1% on average. No larger cell was tried, and no second code has repeated a film.", "lab_check": "Against seven measured couplings of Zn, Ga and O in crystalline oxides and hydroxides, r²SCAN's median miss was 20%, which misses our bar of 15%, LAK's 20% and HSE06's 18%. r²SCAN's were 20 to 26% too small at three Ga, 43% at the one Zn, and up to 17% too large at three O. With semicore potentials, which we tried afterwards, its median miss was 18%. We found none at In or H, or in a film.", "series": "Quadrupole couplings: added H atoms in amorphous In–Zn oxide (In:Zn = 1:1)", "cell": {"name": "cell 1, site 97", "atoms_with_no_defect": "In36 Zn36 O90", "side_Å": 12.82, "film's_density_g/cm³": 6.32}, "charge": "−1", "hydrogen_is": "a hydroxyl", "atoms_within_4_Å_of_the_defect_or_described_below,_by_their_numbers_in_this_cell,_xyz_in_Å": "H 162: 0.00 0.00 0.00; O 73: -0.54 0.58 -0.61; O 81: 0.71 -1.20 0.78; Zn 56: -1.31 -1.76 1.00; O 141: -1.54 0.04 1.94; Zn 48: -1.32 -0.64 -2.01; In 9: 2.14 -0.81 -1.03; In 21: 0.58 0.13 2.52; In 16: 0.43 2.40 -1.21; O 134: 0.57 -1.46 -2.30; In 28: -2.38 1.46 0.30; O 146: 2.11 1.24 -1.42; O 97: 0.48 2.11 1.92; O 116: -2.74 0.80 -1.87; Zn 50: 0.53 -3.27 -1.27; O 159: -1.44 3.24 -0.53; O 112: 3.70 -0.65 0.46; In 0: 2.69 -2.28 1.46; O 88: 2.40 -2.98 -0.57; O 72: 2.50 -0.76 2.94; In 4: -3.88 -2.05 0.14", "about_this_form": ["In r²SCAN this form's highest filled level lies over the conduction edge or within 0.3 eV of it, so in a larger cell the band may take its electrons.", "Its H is bonded as at charge +1, and metals nearby trap the two further electrons. Except in Ga-rich films with no In, such forms nearly always lie over their site's form at +1 in HSE06, even with the Fermi level at the conduction edge.", "The film doesn't go back once this defect is undone, so its changes include a lasting rearrangement."], "nuclei": [{"nucleus": "²H of atom 162", "is": "a hydroxyl's H", "neighbours_(and_how_many_O_each_metal_has)": "nearest O at 0.997 and 1.60 Å; its O has Zn at 2.01 Å (4 O), In at 2.15 Å (5 O), In at 2.23 Å (7 O)", "C_Q_MHz": {"r²SCAN": 0.19, "LAK": 0.187, "HSE06": 0.191}, "η": {"r²SCAN": 0.04, "LAK": 0.04, "HSE06": 0.04}}, {"nucleus": "¹⁷O of atom 73", "is": "a hydroxyl's O", "neighbours_(and_how_many_O_each_metal_has)": "Zn at 2.01 Å (4 O), In at 2.15 Å (5 O), In at 2.23 Å (7 O); H at 0.997 Å", "from_the_defect_Å": 1.0, "in_the_perfect_film": "Zn at 1.91 Å (4 O), Zn at 2.01 Å (4 O), In at 2.15 Å (5 O), Zn at 2.34 Å (4 O)", "moved_from_there_Å": 3.13, "in_the_perfect_film_in_r²SCAN": {"C_Q_MHz": 3.23, "η": 0.35}, "C_Q_MHz": {"r²SCAN": -4.01, "LAK": -4.33, "HSE06": -4.03}, "η": {"r²SCAN": 0.54, "LAK": 0.47, "HSE06": 0.54}}, {"nucleus": "¹¹⁵In of atom 4", "is": "a metal with a share of the trapped electrons", "neighbours": "O at 2.06, 2.23, 2.24 and 2.26 Å; nearest metal Zn at 2.73 Å", "from_the_defect_Å": 4.39, "in_the_perfect_film": "O at 2.02, 2.15, 2.17, 2.17 and 2.18 Å; nearest metal Zn at 2.97 Å", "moved_from_there_Å": 0.31, "s_electrons_gained_in_r²SCAN": 0.1, "in_the_perfect_film_in_r²SCAN": {"C_Q_MHz": 147, "η": 0.43}, "C_Q_MHz": {"r²SCAN": -230, "LAK": -240, "HSE06": -248}, "η": {"r²SCAN": 0.55, "LAK": 0.53, "HSE06": 0.54}}, {"nucleus": "⁶⁷Zn of atom 56", "is": "a metal with a share of the trapped electrons", "neighbours": "O at 1.97, 2.03 and 2.11 Å; nearest metal In at 2.73 Å", "from_the_defect_Å": 2.41, "in_the_perfect_film": "O at 1.91, 1.95, 1.98 and 2.03 Å; nearest metal In at 2.96 Å", "moved_from_there_Å": 0.24, "s_electrons_gained_in_r²SCAN": 0.05, "in_the_perfect_film_in_r²SCAN": {"C_Q_MHz": 15.4, "η": 0.95}, "C_Q_MHz": {"r²SCAN": 10.3, "LAK": 11.1, "HSE06": 11.1}, "η": {"r²SCAN": 0.54, "LAK": 0.67, "HSE06": 0.67}}], "other_atoms_within_4_Å": {"columns": "the atom (and its neighbours), its distance from the defect in Å, C_Q in MHz in the perfect film in r²SCAN, the same here in r²SCAN, LAK and HSE06, and η here in r²SCAN", "rows": ["O 81 (In3Zn) 1.60 1.80 1.44 1.31 1.57 0.56", "O 141 (In2Zn2) 2.48 2.61 1.98 1.89 2.10 0.49", "Zn 48 (4 O) 2.49 10.0 51.0 51.7 50.6 0.28", "In 9 (6 O) 2.51 149 203 201 214 0.19", "In 21 (5 O) 2.59 185 -133 -131 -140 0.89", "In 16 (5 O) 2.72 -296 243 242 254 0.55", "O 134 (InZn3) 2.78 -2.58 2.99 2.84 3.07 0.91", "In 28 (7 O, was 6 O) 2.81 93 -126 -126 -131 0.89", "O 146 (In3) 2.83 5.30 4.59 4.16 4.89 0.35", "O 97 (In2Zn) 2.89 3.47 4.04 3.71 4.24 0.62", "O 116 (In3Zn) 3.42 -2.39 3.46 3.21 3.62 0.66", "Zn 50 (4 O) 3.55 27.1 25.2 25.7 25.5 0.46", "O 159 (In3Zn) 3.59 2.76 2.36 2.16 2.56 0.48", "O 112 (In3Zn) 3.78 1.84 1.90 1.73 2.04 0.24", "In 0 (6 O) 3.81 178 227 226 239 0.63", "O 88 (In3Zn) 3.87 3.19 3.01 2.86 3.18 0.42", "O 72 (In3Zn) 3.94 2.74 2.79 2.71 2.83 0.77"]}, "run_times": ["r²SCAN ground state, with core levels and field gradients, in VASP, 2 runs (162 to 163 atoms): 546 to 874 s each on 16 vCPUs (AMD EPYC, Intel Xeon).", "LAK ground state, with core levels and field gradients, in VASP (163 atoms): 474 s on 16 vCPUs (AMD EPYC).", "HSE06 ground state, with core levels and field gradients, in VASP (163 atoms): 3,808 s on 16 vCPUs (AMD EPYC)."]}